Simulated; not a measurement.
{"formula": "ZnSnP14", "space_group": "Pnma", "property": "point defect", "of": {"defect": "interstitial H"}, "method": {"name": "r²SCAN supercell at one k-point, searched from several starting structures in PBEsol, corrected for its size, and set against HSE06's band edges", "program": "VASP 6.6.1, with our DFT code for the band edges and the permittivity, and pydefect 0.10.1 for the correction", "known_error": "This sort of defect wasn't checked systematically, but donors' levels deeper than 0.1 eV were 0.4 eV from measured ones on average, and anion vacancies' 0.6 eV; formation energies were 0.5 eV off for Schottky and Frenkel pairs, nearly all in halides, and a like calculation of neutral oxygen vacancies was 0.8 eV off."}, "notes": ["Charges from +1 to −1 were calculated, in a supercell of 64 atoms whose images lie 9.8 Å apart. There, at one mean-value k-point, away from Γ, VASP relaxed twelve defect structures with PBEsol, and then, with r²SCAN, the best at each charge that the defect held. A relaxation stops, often at its first step in the second functional, once it is predicted to gain under 4 meV more in the first or 8 meV in the second, and that gain is counted. One that runs out of steps may have up to 50 meV left. The size correction (after Kumagai and Oba) uses a static permittivity of 9 to 29 by axis.", "H₂ is taken as no richer than at 1000 K and 1 bar, and all else is at 0 K.", "Only its likeliest places were calculated, so a lower one may have been missed. Only the nearest neighbours are listed, so longer bonds may be left out.", "The remaining notes are on the crystal's structure and ground state.", "The gap in r²SCAN is typically 20 to 30% too narrow, by our tests."], "structure": {"cell": {"a": 12.928, "b": 9.809, "c": 10.717}, "sites": [["Zn", "4c", 0.1728, 0.25, -0.0061], ["Sn", "4c", 0.3252, 0.25, 0.5936], ["P", "4c", 0.0262, 0.25, 0.8453], ["P", "4c", 0.0951, 0.25, 0.3946], ["P", "4c", 0.3168, 0.25, 0.8468], ["P", "4c", 0.4516, 0.25, 0.2228], ["P", "8d", 0.0239, 0.5776, 0.8521], ["P", "8d", 0.0573, 0.0825, 0.7135], ["P", "8d", 0.0874, 0.5773, 0.4101], ["P", "8d", 0.1434, 0.0523, 0.1242], ["P", "8d", 0.1869, 0.0785, 0.3204]], "relaxed_in": "r²SCAN", "starting_structure": "a calculated one from the Materials Project"}, "values": {"host_band_gap_eV": 1.89, "stable_charges": [1, -1], "transition_levels": [{"charges": "+1/-1", "above_valence_band_eV": 1.4, "below_conduction_band_eV": 0.49}], "formation_energy_with_fermi_level_at_valence_band_top_eV": {"+1": 0.22, "0": 2.02, "-1": 3.02}, "formation_energy_with_fermi_level_in_mid_gap_eV": 1.17, "growth_for_these_energies": {"favours_the_defect": "most", "chemical_potentials_from_elements_at_0_K_eV": {"H": -0.71}, "in_equilibrium_with": ["H₂ gas at 1000 K and 1 bar"]}, "capture_of_a_carrier": {"charge_before": -1, "captures": "hole", "zero_phonon_line_eV": 1.01, "relaxation_energy_eV": 0.58, "mean_phonon_energy_meV": null, "huang_rhys_factor": null, "classical_barrier_to_nonradiative_capture_eV": null, "emission_peak_if_radiative_eV": null, "emission_width_at_300_K_eV": null}}, "ground_state": {"method": "r²SCAN", "program": "our DFT code", "energy_above_hull_meV_per_atom": 0, "magnetic_order": "none"}, "notes_on_the_results": {"notes": ["Aligned by the mean electrostatic potential, HSE06's valence-band top lies 0.26 eV below r²SCAN's, and its conduction-band bottom 0.18 eV above r²SCAN's, whose gap is 1.45 eV with the supercell's settings. These values leave out spin–orbit coupling, which hardly changes the ground state's gap. Unless it is said below, a deep level stays put while those edges move, so its depth changes by that edge's shift.", "The level (+1/−1) takes more than one electron at once (negative U), and there the charge 0 lies 0.40 eV higher.", "At a charge of +1, it has 1 P at 1.43 Å. At a charge of −1, it has 1 P at 1.50 Å.", "At a charge of −1 the defect can capture a hole from the valence-band top, which frees 1.01 eV. The atoms then rearrange, by 8.0 amu^½ Å in mass-weighted distance, and give 0.58 eV to phonons, so the emission peaks at 0.42 eV. Of that relaxation, 0.07 eV is the correction for the cell's size, mostly for the ions' polarisation beyond it. The motion and its forces are only those within the cell. An atom moves by 1.5 Å or more, so that distance is too long if a like site lies nearer. By the forces that set off that motion, the phonons' mean energy is 53 meV, and so the Huang–Rhys factor is 11. That makes the band 0.41 eV wide at half its height in the cold, and 0.47 eV at 300 K. The two states' parabolas cross 0.08 eV up, which is the classical barrier to capture without light. Any error in HSE06's gap passes into these energies. This capture is at the level (0/−1), 1.01 eV above the valence-band top and 0.88 eV below the conduction-band bottom. That isn't among the levels above, since the state at a charge of 0 misses being stable by 0.40 eV where it comes nearest. In that state, with one unpaired electron, it has 1 P at 1.43 Å. One pair of parabolas doesn't describe so long a move, so the phonons' energy, the Huang–Rhys factor and the barrier can't be trusted. By these energies so much of what the capture frees goes to phonons that it would hardly give light, so its peak and width are only for information. In our tests in GaN, this method's emission peaks were 0.15 to 0.9 eV too low.", "H is bonded at −1 as it is at +1, so it isn't a hydride there, and the two electrons are on the host."]}, "run_times": {"this_property": ["Our DFT code, r²SCAN single point (64 atoms, 8 k-points): 13 s on 16 vCPUs (AMD EPYC).", "Our DFT code, HSE06 single point with band energies (64 atoms, 4 k-points, bands at 1 k-point): 4.7 min on 32 vCPUs (AMD EPYC).", "Our DFT code, r²SCAN single point with band energies (64 atoms, 3×3×3 k-mesh, bands at 4 k-points): 23 s on 16 vCPUs (AMD EPYC).", "Our DFT code, r²SCAN DFPT Γ-point phonons, permittivity and Born charges with their ground state (64 atoms, 24 k-points, further k-points of its own for the field's response): 15 min on 16 vCPUs (AMD EPYC).", "Our DFT code, r²SCAN DFPT Γ-point phonons with their ground state (64 atoms, 72 k-points): 50 min on 16 vCPUs (AMD EPYC).", "pydefect, finite-size charge corrections, 13 runs: 2 to 3 s each on 4 vCPUs (AMD EPYC), summing to 38 s.", "Its runs, timed or not, include those on the perfect crystal, and any on an element, but not those behind its hull of competing phases."]}}